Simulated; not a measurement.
{"formula": "LaNbMnGe2", "space_group": "I-4m2", "property": "Bader charges", "method": {"name": "r²SCAN, with Bader's analysis of the density", "program": "our DFT code", "known_error": "In our tests on over 100 crystals, our DFT code's and VASP's mean charges of an element differed by 0.01 e in the median, and by about 0.3 e at most, in perchlorates, where our DFT code's match a calculation with all the electrons."}, "notes": ["A Bader charge is not an oxidation state: in a salt it's usually smaller, and in an alloy it also counts how the atoms share the space.", "Our own script averages the atoms' charges, and gives any maximum of the density on a bond between two like atoms of a non-metal or metalloid to those atoms.", "Electrons between the atoms, as in an electride, count as an atom's unless the density has a maximum there.", "The remaining notes are on the crystal's structure and ground state.", "r²SCAN can give a metal moments that are too large, or that the real one lacks, and can choose the wrong order."], "structure": {"cell": {"a": 4.143, "c": 11.917}, "sites": [["La", "2a", 0, 0, 0], ["Nb", "2c", 0, 0.5, 0.25], ["Mn", "2d", 0, 0.5, 0.75], ["Ge", "4e", 0, 0, 0.3857]], "relaxed_in": "r²SCAN", "starting_structure": "a calculated one from the Alexandria database"}, "values": {"mean_charges_e": {"La": 1.5, "Nb": 0.72, "Mn": 0.29, "Ge": -1.25}, "mean_basin_volumes_Å3": {"La": 22.1, "Nb": 18.0, "Mn": 15.2, "Ge": 23.5}}, "ground_state": {"method": "r²SCAN", "program": "our DFT code", "energy_above_hull_meV_per_atom": 83, "magnetic_order": "ferromagnetic"}, "run_times": {"this_property": ["Our DFT code, r²SCAN single point with Bader charges (5 atoms, 1,152 k-points, spin-polarised): 2.3 min on 4 vCPUs (Intel Xeon)."]}}